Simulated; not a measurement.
{"formula": "Ho2CuB8O16", "space_group": "Pbam", "property": "orbital make-up of the electronic states", "method": {"name": "r²SCAN+U (U = 3 eV on Cu), with Löwdin's projections of the states", "program": "our DFT code", "known_error": "In our tests on eleven compounds of Cr to Ni, VASP's U, which acts on other orbitals than our DFT code's, gave the d states 1 to 9 points more of the valence edge, in one made the lowest empty state another band's, and moved the d states' centre up by up to 0.4 eV and the anion's p down by up to 0.6 in the five where those were compared, while another choice of orbitals often changes a share by 10 to 60% of itself."}, "notes": ["Our DFT code projects the states on free atoms' orbitals, made orthogonal by Löwdin's method, and our own script averages over energy, so counts and shares are approximate.", "A shell's centre is the mean energy of the middle 80% of its filled states, over all its element's atoms, and its marks are the means around their 10% and 90% points. Its count includes its share of the bonds, so a formally empty shell has one too.", "What a shell has below the lowest energy that is counted, as in the 2s bands of N, O and F, is left out, so its count can be short.", "Energies are from the valence-band top, and states are counted down to −12 eV. A shell may have gaps between its marks, so its centre is a mean and needn't be a level. Weight in a distant band can pull a mark far out, and the centre too.", "The U lowers the filled states of the shell that it acts on and raises the empty ones, so these figures depend on its size.", "The shares of the highest filled and the lowest empty state are means over any states that are degenerate with them. Those within 0.3 eV can differ, since a flatter band nearby can outweigh that state.", "The rest of the states lies in shells that aren't named, such as most elements' outer s, or in no orbital, as between the atoms. Most metals' empty p shells aren't projected on, so their neighbours' counts and shares take in part of that weight.", "The d shell of Ho is wide enough to take in part of the neighbours' states, so its weight in the filled states can be too high.", "The remaining notes are on the crystal's structure and ground state.", "Ho is calculated as trivalent, with its 4f electrons held in the core, so their moment and levels are left out. Its PAW file is pslibrary's, regenerated with an added f projector that was set by agreement with VASP.", "In our tests on ten oxides and oxychlorides of divalent Cu, the gap in r²SCAN with a U missed measured ones by 0.4 eV on average, and was from 1.0 too narrow to 0.4 too wide.", "r²SCAN+U can choose the wrong magnetic order, or give one to a crystal that really has none."], "caution": "The crystal's structure or ground state is in some doubt; see the notes after the results.", "structure": {"cell": {"a": 6.115, "b": 8.435, "c": 10.181}, "sites": [["Ho", "4e", 0, 0, 0.318], ["Cu", "2a", 0, 0, 0], ["B", "4f", 0, 0.5, 0.3062], ["B", "4h", 0.116, 0.3165, 0.5], ["B", "8i", 0.1199, 0.6933, 0.1229], ["O", "4g", 0.1505, 0.6262, 0], ["O", "4h", 0.066, 0.1615, 0.5], ["O", "8i", 0.0647, 0.8455, 0.14], ["O", "8i", 0.1493, 0.4001, 0.3839], ["O", "8i", 0.1544, 0.5942, 0.2299]], "relaxed_in": "r²SCAN+U (U = 3 eV on Cu)", "starting_structure": "a measured one from the Crystallography Open Database"}, "values": {"filled_shells": {"Ho 5d": {"electrons_per_atom": 1.1, "centre_eV": -3.68, "lower_mark_eV": -6.4, "upper_mark_eV": -1.5}, "Cu 3d": {"electrons_per_atom": 9.2, "centre_eV": -2.89, "lower_mark_eV": -5.3, "upper_mark_eV": -0.9}, "B 2p": {"electrons_per_atom": 1.1, "centre_eV": -5.63, "lower_mark_eV": -8.4, "upper_mark_eV": -2.7}, "O 2p": {"electrons_per_atom": 4.9, "centre_eV": -3.53, "lower_mark_eV": -7.6, "upper_mark_eV": -1.0}}, "shares_within_0.3_eV_of_the_valence_band_top_percent": {"O 2p": 71, "Cu 3d": 23, "Ho 5d": 1, "B 2p": 1, "the rest": 4}, "shares_within_0.3_eV_of_the_conduction_band_bottom_percent": {"Cu 3d": 70, "O 2p": 24, "B 2p": 1, "the rest": 5}, "shares_of_the_highest_filled_state_percent": {"O 2p": 81, "Cu 3d": 16, "B 2p": 1, "the rest": 3}, "shares_of_the_lowest_empty_state_percent": {"Cu 3d": 70, "O 2p": 24, "B 2p": 1, "the rest": 5}, "other_spins_edge_below_the_valence_band_top_eV": 0.09, "other_spins_edge_above_the_conduction_band_bottom_eV": 2.75, "top_and_bottom_have_opposite_spins": true}, "ground_state": {"method": "r²SCAN+U", "program": "our DFT code", "energy_above_hull_meV_per_atom": 22, "magnetic_order_without_4f_moments": "ferromagnetic", "kind_of_order_is_decided_in_this_method": false}, "notes_on_the_results": {"notes": ["The remaining notes are on the crystal's structure and ground state.", "The magnetic order is undecided, since the lowest states are too close to rank with confidence.", "The electrons with a U may settle in several states, and this is the lowest that a search found in this cell."]}, "run_times": {"this_property": ["Our DFT code, r²SCAN+U single point with density of states (54 atoms, 36 k-points, 378-point k-mesh for the density of states, spin-polarised): 5.2 min on 16 vCPUs (Intel Xeon)."]}}